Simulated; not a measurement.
{"material": "amorphous Si₇₃Ca₁₆Al₁₁ oxide", "nominal_atomic_percent": {"Al": 3.95, "Ca": 5.75, "O": 64.09, "Si": 26.21}, "how_its_cells_were_made": "The learned potential PET-MAD-S 1.6 cooled 6 melts of about 101 atoms (starting temperature 3900 to 4400 K) at 85 to 97 K/ps, with its pressure corrected to DFT's, to 45% of their starting temperature, and then to 300 K in a few ps. VASP, in r²SCAN+rVV10 without spin, then relaxed each glass's atoms and volume at 0 K. Springs kept the hot anions from pairing. So fast a quench leaves more disorder than a real glass has, and the composition may really crystallise or unmix.", "cell": "Number 6 of 6. One cell's values scatter about the glass's.", "atoms_in_the_cell": {"Al": 4, "Ca": 6, "O": 66, "Si": 27}, "structure": {"method": "A learned potential's quench, last relaxed in r²SCAN+rVV10 by our DFT code.", "cubic_cell_side_angstrom": 11.363, "positions_angstrom": {"Al": [[1.14, 1.69, 4.67], [6.08, 9.71, 8.38], [2.97, 5.02, 1.11], [2.09, 8.21, 1.7]], "Ca": [[9.05, 10.04, 9.22], [8.95, 3.2, 2.72], [3.17, 11.17, 6.13], [2.83, 0.39, 1.99], [7.52, 5.32, 6.13], [6.0, 1.9, 8.22]], "O": [[4.97, 6.07, 6.24], [6.48, 5.55, 2.48], [6.64, 6.77, 7.74], [1.01, 2.02, 1.62], [10.69, 0.4, 8.36], [5.49, 10.37, 0.68], [9.84, 2.0, 6.47], [9.08, 6.9, 9.11], [6.02, 3.92, 10.99], [9.71, 1.09, 1.5], [8.63, 8.72, 5.57], [3.36, 9.46, 1.82], [0.35, 5.93, 4.44], [4.22, 8.41, 10.9], [5.67, 11.12, 9.41], [1.8, 4.08, 0.19], [5.28, 0.55, 6.45], [2.52, 0.8, 4.08], [7.69, 1.05, 5.42], [2.11, 6.94, 9.84], [7.47, 3.1, 7.15], [11.14, 10.75, 10.56], [1.02, 8.77, 0.48], [5.83, 1.45, 0.16], [8.08, 7.43, 1.58], [4.95, 8.73, 7.48], [8.35, 0.28, 10.57], [2.33, 4.69, 8.47], [1.41, 1.39, 9.82], [8.43, 3.56, 4.79], [7.29, 10.6, 7.39], [9.46, 6.17, 6.6], [0.32, 6.43, 8.08], [5.06, 4.22, 8.75], [10.39, 1.95, 10.51], [8.46, 9.54, 3.08], [11.01, 1.31, 3.74], [3.85, 3.67, 6.55], [2.85, 11.07, 8.28], [3.59, 2.22, 8.73], [1.15, 3.4, 4.79], [5.51, 7.92, 1.78], [10.31, 7.62, 2.92], [3.59, 0.47, 10.8], [1.62, 4.64, 2.51], [5.36, 4.25, 4.46], [4.15, 4.22, 2.1], [6.84, 6.08, 10.22], [6.44, 3.04, 2.22], [8.16, 2.69, 0.4], [2.98, 7.0, 7.36], [2.81, 6.81, 0.94], [11.27, 8.47, 5.22], [0.46, 10.93, 1.77], [4.6, 6.62, 9.2], [1.53, 7.96, 3.28], [10.6, 3.94, 1.56], [10.22, 8.58, 7.62], [9.83, 9.3, 0.86], [7.17, 8.7, 9.4], [6.52, 10.15, 4.84], [10.18, 10.72, 6.1], [0.92, 0.97, 6.27], [2.94, 5.35, 4.65], [4.18, 5.48, 11.08], [6.91, 7.63, 3.97]], "Si": [[6.73, 7.13, 2.42], [3.59, 3.76, 8.16], [9.09, 1.42, 11.35], [0.77, 3.68, 1.36], [9.21, 8.47, 2.1], [4.21, 4.85, 5.48], [7.44, 7.11, 9.11], [8.35, 2.46, 5.96], [3.5, 6.97, 10.63], [10.09, 9.12, 6.1], [0.19, 7.48, 3.97], [5.47, 5.19, 10.05], [11.31, 9.9, 0.58], [4.66, 9.02, 0.97], [5.21, 0.11, 10.9], [11.18, 1.03, 2.19], [1.48, 4.81, 4.15], [11.29, 0.84, 9.79], [6.69, 11.29, 6.01], [4.73, 7.11, 7.57], [10.13, 6.88, 7.82], [2.85, 0.85, 9.33], [5.53, 4.27, 2.84], [10.77, 0.73, 6.75], [7.61, 9.05, 4.39], [1.9, 6.3, 8.36], [6.56, 2.81, 0.58]]}}, "density": {"method": "The volume that VASP's r²SCAN+rVV10 gave after the learned potential's quench.", "known_error": "It was 4% from the measured density (root mean square) in 45 oxide glasses and dense films.", "g_per_cm3": 2.45}, "thermal_conductivity": {"method": "Calculated by the harmonic theory of Allen and Feldman, in r²SCAN+rVV10 without spin, by our plane-wave PAW DFT code. That relaxed the cell's atoms again at its volume, to 0.003 eV/Å, and found its force constants by perturbation theory, at 500 eV and Γ. They were interpolated to 4×4×4 wavevectors, with the long-ranged forces of the Born charges. A mode's diffusivity sums its couplings to the others by the heat flux, and we gave that sum's delta function a Gaussian's standard deviation of 1.4 meV, which is four spacings of the lower half of the modes. The modes have Bose–Einstein statistics, and the structure is frozen at every temperature. Anharmonicity, the long free paths of sound waves, any electrons' heat and a film's interfaces are left out.", "known_error": "It usually reads low, and it failed its check on films. For about 55 bulk oxide glasses at room temperature, it gave a median 0.8 of the measured value, and 0.65 to 1.1 for eight in ten. About a quarter of those were measured as diffusivities, which we multiplied by our own heat capacities. For 19 oxide and nitride films the median was 0.8 too, but that range was 0.5 to 1.6, and it predicted the changes between one laboratory's films no better than assuming none. In–Zn and In–Ga–Zn oxides read 0.45 to 0.75, and no oxide of Hf or Zr could be checked. Other temperatures are nearly unchecked, and the cold values can be much lower still, as Si₃N₄'s was at 100 K.", "at_300_k_w_per_m_k": 0.849, "along_x_y_and_z_at_300_k_w_per_m_k": [0.885, 0.892, 0.772], "by_temperature_w_per_m_k": {"100 K": 0.433, "150 K": 0.594, "200 K": 0.707, "250 K": 0.789, "300 K": 0.849, "400 K": 0.933, "500 K": 0.985, "600 K": 1.02}}, "dielectric_response": {"method": "Perturbation theory in r²SCAN+rVV10 by our DFT code, on a shifted 2×2×2 mesh, with the ions' part from the harmonic modes at Γ. One soft mode can dominate that part in a cell.", "known_error": "These weren't themselves checked against measurements. In 356 oxide cells both constants were a median 2% above those of a method in VASP, whose static constant erred by about 25% against measured oxides. That one was 1.6 to 1.8 times too high for five of nine films with much La or Zr, and only 0.4 to 0.6 of the four highest measured constants, those of Nb₂O₅, SrTa₂O₆, LaLuO₃ and a bismuth borate.", "electronic_dielectric_constant": 2.34, "static_dielectric_constant": 5.92, "mean_born_charges_e": {"Al": 2.6, "Ca": 2.34, "O": -1.67, "Si": 3.18}}, "run_times": ["r²SCAN+rVV10 relaxation, perturbation theory with a field and Allen–Feldman sums in our DFT code (103 atoms): 514 s on 16 vCPUs (AMD EPYC)."]}